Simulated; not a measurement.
{"formula": "Rb2CeTbSe4", "space_group": "P2/m", "property": "effective masses", "method": {"name": "r²SCAN+rVV10 without spin–orbit coupling or phonons, as the bare bands' conductivity masses, averaged over each edge's carriers at 300 K", "program": "Our DFT code and BoltzTraP2 26.3.1", "known_error": "We have no test on magnets or on bands as narrow as its holes', whose masses depend strongly on the functional, and whose real carriers often hop as small polarons."}, "notes": ["A carrier's mass is the harmonic mean over directions.", "The distance to the next band is the least at one k-point, among the states within 0.1 eV of the edge.", "A density-of-states mass is that of one band with both spins which would hold as many carriers.", "Real 4f levels, which are left out, can lie within the gap, and then take the place of a band edge.", "The moments are held in their order, which a real crystal may have lost at 300 K. Another order, even of nearly the same energy, can halve or double a heavy mass.", "Values are capped at 50 mₑ. A heavier mass is only rough, and the interpolation's noise can make it far too light.", "Coordinates of k are in the reciprocal axes of the conventional cell.", "The remaining notes are on the crystal's structure and ground state.", "Tb is calculated as trivalent, with its 4f electrons held in the core, so their moment and levels are left out. Its PAW file is pslibrary's, regenerated with an added f projector that was set by agreement with VASP.", "r²SCAN leaves the 4f electron of trivalent Ce at the Fermi level, which can make an insulator a metal. A partly filled 4f shell has several states in r²SCAN, and a calculation can end in one that is up to 0.1 eV per atom above the lowest.", "r²SCAN+rVV10 can choose the wrong magnetic order, or give one to a crystal that really has none."], "caution": "Some of these results are doubtful; see the notes after them.", "structure": {"cell": {"a": 7.453, "b": 4.297, "c": 8.269, "beta": 107.41}, "sites": [["Rb", "1a", 0, 0, 0], ["Rb", "1e", 0.5, 0.5, 0], ["Ce", "1f", 0, 0.5, 0.5], ["Tb", "1g", 0.5, 0, 0.5], ["Se", "2m", 0.2422, 0, 0.7019], ["Se", "2n", 0.2749, 0.5, 0.3011]], "relaxed_in": "r²SCAN+rVV10", "starting_structure": "a calculated one from the Alexandria database"}, "values": {"electron_mass_mₑ": 1.7, "electron_masses_by_direction_mₑ": {"along b": 1.6, "at 10° from [101]": 1.7, "at 3° from [10−1]": 1.9}, "electron_density_of_states_mass_mₑ": 1.2, "effective_density_of_conduction_states_at_300_K_per_cm3": 3.3e+19, "conduction_bottom_at": "zone-boundary point k = (0.5, 0.5, −0.5)", "distance_to_the_next_conduction_band_of_its_spin_eV": 0.0, "distance_to_the_conduction_bottom_of_the_other_spin_eV": 0.07, "hole_mass_mₑ": "over 50", "hole_masses_by_direction_mₑ": {"along b": 26, "along c": "over 50", "normal to the bc plane": "over 50"}, "hole_density_of_states_mass_mₑ": 16, "effective_density_of_valence_states_at_300_K_per_cm3": 1.5e+21, "valence_top_at": "zone-boundary point k = (0.5, 0.5, −0.5)", "distance_to_the_next_valence_band_of_its_spin_eV": 1.48, "distance_to_the_valence_top_of_the_other_spin_eV": 1.49}, "ground_state": {"method": "r²SCAN+rVV10", "program": "our DFT code", "energy_above_hull_meV_per_atom": 5, "magnetic_order_without_the_4f_moments_of_Tb": "ferromagnetic", "kind_of_order_is_decided_in_this_method": false}, "notes_on_the_results": {"notes": ["Holes, whose edge lies at the zone-boundary point k = (0.5, 0.5, −0.5): 26.4 mₑ along b, 2400 along c and 2900 normal to the bc plane, with a harmonic mean of 78. Their density-of-states mass, that of one band with both spins which would hold as many carriers as all their valleys do, is 15.6 mₑ. At the edge's own wavevector, the next band of its spin lies 1.90 eV lower. Among the states within 0.1 eV of the edge, that vertical distance falls to about 1.48 eV. The other spin's edge lies about 1.49 eV lower.", "HSE06 puts the valence top at Γ, so the holes' masses may differ from these.", "The gap of these bands, 0.86 eV, is well under HSE06's, 2.79, so their edges may be other states than the real ones, or have other shapes.", "The conduction band may be cerium's 4f, which r²SCAN misplaces.", "The remaining notes are on the crystal's structure and ground state.", "The magnetic order is undecided, since the lowest states are too close to rank with confidence.", "The magnetic order is in doubt, since the runs that ranked the orders may have filled the orbitals differently.", "Beside the open 4f shell of trivalent Ce, the gap in r²SCAN+rVV10 usually opens at the 4f levels, and one of this size was typically a third of HSE06's in our tests."]}, "run_times": {"this_property": ["Our DFT code, r²SCAN+rVV10 single point with band energies, 6 runs (8 atoms, 160 k-points, spin-polarised): from 48 s (bands at 5 k-points) to 1.7 min (bands at 283 k-points) on 16 vCPUs (Intel Xeon), summing to 7.9 min.", "BoltzTraP2, band interpolation and Boltzmann transport (8 atoms, 8 bands, 580 irreducible k-points): 36 s on 4 vCPUs (AMD EPYC).", "Together these used 2.1 vCPU-hours."]}}